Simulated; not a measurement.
{"material": "amorphous Si₅₆Ge₂₆P₁₀B₈ oxide", "family": "silicate glasses and oxynitrides", "design": {"base": "Si", "second": "B", "second_percent": 8, "third": "P", "third_percent": 10, "fourth": "Ge", "fourth_percent": 26, "nitrogen": 0}, "nominal_atomic_percent": {"B": 2.66, "Ge": 8.64, "O": 66.78, "P": 3.32, "Si": 18.6}, "method": "One cell of this glass, which learned potentials quenched from the melt and DFT then relaxed. One cell's values scatter about the glass's. Springs kept the hot anions from pairing. So fast a quench leaves more disorder than a real glass has, and the composition may really crystallise or unmix. VASP then calculated the cells in r²SCAN+rVV10 at one k-point, without spin. A cell counts as relaxed if no force is over 0.15 eV/Å. A learned potential proposes how the ions follow a strain or a field, and directions in which it slides are pinned. That can leave one cell's modulus a fifth too high. The moduli are Voigt's averages, an upper bound. Neighbours are counted within 1.32 times the cation's usual distance to its three nearest anions, and their means are over the cations. The mean bond length averages each kind of bond's median. The formation energy is from the elements' crystals and molecules, whose runs had their own cutoff and k-meshes, with no correction. The electrons' responses are plain r²SCAN's. The spectrum is of independent electrons on a finer mesh, with the empty bands raised by HSE06's shift. Tauc's line is fitted where α is 30,000 to 200,000 per cm, and no gap is given where it ends well below the cells' lowest transitions. The index is at 633 nm, from ε∞ in a finite field, with that spectrum's dispersion.", "check_against_measurements": {"summary": "Against measurements on dense films and bulk glasses of oxides and oxynitrides, this method's mean error, and its root-mean-square error in a change, were: density 1% low and 5% (45 cases); Young's modulus 18% low and 21% (29 cases); index 1% high and 3% (34 cases); dielectric constant κ 3% low and 37% (76 cases); Tauc gap 13% low and 23% (31 cases, and 1 with no value). Over amorphous materials of all sorts, they were 1% high and 2% for 50 bond lengths, and 1% high and 13% for 53 coordination numbers. No formation energy or thermal conductivity was compared.", "properties": {"density": {"bar": "met", "least_change_taken_as_resolved": "12%"}, "Young's modulus": {"bar": "missed, with an error in a change of 21% (23% among films), against a bar of 11% and 64% for predicting no change", "least_change_taken_as_resolved": "26%"}, "refractive index": {"bar": "missed, with an error in a change of 4.1% among films, against a bar of 3.5% and 19% for predicting no change", "least_change_taken_as_resolved": "7%"}, "dielectric constant κ": {"bar": "missed, with an error in a change of 37% (45% among films), against a bar of 15% and 90% for predicting no change", "least_change_taken_as_resolved": "57%"}, "Tauc gap": {"bar": "missed, with an error in a change of 23%, against a bar of 9% and 39% for predicting no change", "least_change_taken_as_resolved": "26%"}, "mean bond length": {"bar": "missed, with an error in a change of 2.7% among films, against a bar of 2% and 22% for predicting no change", "least_change_taken_as_resolved": "4%"}, "mean coordination number": {"bar": "missed, with an error in a change of 13% (15% among films), against a bar of 10% and 69% for predicting no change", "least_change_taken_as_resolved": "17%"}}}, "atoms_in_the_cell": {"B": 3, "Ge": 9, "O": 68, "P": 3, "Si": 19}, "density_g_per_cm3": 2.692, "youngs_modulus_gpa": 54.595, "mean_coordination": 4.0, "mean_bond_length_angstrom": 1.639, "formation_energy_ev_per_atom": -2.518, "bulk_modulus_gpa": 35.259, "shear_modulus_gpa": 21.98, "failures": [], "structure_from_the_learned_potential": {"cubic_cell_side_angstrom": 11.433, "positions_angstrom": {"B": [[9.921, 1.072, 7.076], [9.894, 5.605, 8.051], [7.865, 4.557, 7.363]], "Ge": [[4.516, 8.992, 1.568], [8.322, 0.897, 9.428], [2.067, 6.746, 2.198], [3.509, 5.96, 6.138], [4.521, 2.418, 10.744], [10.357, 11.342, 0.139], [3.344, 0.298, 9.205], [4.808, 6.877, 10.619], [4.364, 1.499, 4.179]], "O": [[5.355, 7.929, 0.411], [2.777, 0.332, 10.909], [11.21, 5.246, 8.093], [2.024, 9.34, 10.28], [5.767, 10.357, 0.877], [0.468, 6.904, 6.216], [2.285, 5.295, 7.19], [3.706, 5.687, 11.233], [1.392, 7.227, 8.769], [8.061, 7.483, 4.869], [9.69, 7.406, 0.456], [3.549, 7.553, 2.331], [1.649, 0.508, 8.568], [2.794, 7.582, 5.674], [7.74, 5.21, 6.199], [9.956, 3.656, 2.013], [5.111, 3.059, 3.988], [0.831, 7.317, 1.117], [8.395, 5.11, 3.664], [2.986, 9.859, 1.266], [0.422, 11.081, 3.584], [4.083, 1.22, 5.876], [6.811, 3.827, 7.886], [4.766, 4.861, 2.169], [8.707, 9.121, 6.911], [10.472, 6.154, 2.646], [9.963, 2.289, 6.398], [9.679, 9.727, 4.646], [10.976, 0.219, 6.955], [2.809, 1.139, 3.398], [5.804, 3.538, 10.147], [4.964, 10.861, 9.961], [10.972, 8.654, 9.983], [3.931, 10.816, 7.811], [1.317, 6.667, 3.864], [0.749, 1.97, 4.902], [3.834, 2.002, 9.227], [9.809, 1.807, 3.809], [5.543, 0.326, 3.646], [9.397, 9.902, 0.3], [2.199, 5.037, 1.842], [8.772, 0.754, 7.732], [1.988, 11.038, 6.08], [7.058, 9.929, 4.922], [3.599, 5.063, 4.67], [4.331, 7.696, 9.083], [8.433, 8.524, 9.647], [9.506, 6.903, 7.946], [4.413, 10.096, 5.333], [7.38, 11.302, 10.609], [8.198, 2.715, 9.847], [5.38, 9.134, 3.084], [6.84, 7.701, 7.724], [5.532, 1.268, 0.177], [9.989, 0.53, 9.99], [8.99, 4.603, 8.104], [4.986, 6.141, 6.981], [0.557, 10.84, 0.531], [10.665, 4.16, 4.533], [0.53, 1.897, 2.309], [3.546, 3.175, 0.511], [6.504, 1.482, 8.748], [9.686, 1.07, 1.251], [0.803, 9.549, 7.872], [10.773, 8.786, 2.57], [6.037, 5.685, 4.297], [0.794, 8.912, 4.804], [6.068, 6.093, 9.614]], "P": [[6.813, 2.912, 9.157], [1.347, 7.536, 5.116], [5.88, 11.249, 11.094]], "Si": [[10.742, 7.419, 1.692], [9.585, 8.617, 10.792], [4.913, 4.653, 3.766], [3.608, 11.138, 6.282], [5.554, 6.929, 8.289], [8.35, 9.052, 5.318], [10.668, 2.574, 4.978], [1.2, 1.112, 3.58], [11.082, 9.7, 3.857], [1.0, 6.171, 7.637], [0.989, 11.094, 7.38], [10.341, 2.097, 2.286], [0.956, 8.719, 9.24], [2.07, 10.449, 0.066], [3.583, 4.685, 1.074], [9.896, 4.763, 3.204], [8.373, 8.069, 8.089], [7.562, 5.933, 4.763], [5.614, 10.229, 4.231]]}}, "structure_relaxed_by_dft": {"cubic_cell_side_angstrom": 11.398, "positions_angstrom": {"B": [[9.888, 1.06, 7.051], [9.861, 5.57, 8.04], [7.821, 4.537, 7.338]], "Ge": [[4.512, 8.955, 1.577], [8.273, 0.888, 9.392], [2.061, 6.719, 2.207], [3.502, 5.925, 6.11], [4.476, 2.39, 10.711], [10.316, 11.311, 0.14], [3.325, 0.279, 9.176], [4.783, 6.85, 10.579], [4.375, 1.507, 4.151]], "O": [[5.338, 7.891, 0.412], [2.756, 0.358, 10.889], [11.173, 5.193, 8.065], [2.028, 9.33, 10.242], [5.747, 10.314, 0.886], [0.474, 6.88, 6.216], [2.292, 5.264, 7.181], [3.665, 5.666, 11.183], [1.37, 7.182, 8.778], [8.053, 7.473, 4.866], [9.663, 7.379, 0.45], [3.54, 7.531, 2.352], [1.628, 0.479, 8.542], [2.793, 7.56, 5.67], [7.709, 5.19, 6.174], [9.93, 3.664, 2.005], [5.131, 3.062, 3.951], [0.845, 7.298, 1.1], [8.366, 5.102, 3.646], [2.98, 9.829, 1.274], [0.44, 11.059, 3.572], [4.07, 1.236, 5.848], [6.764, 3.806, 7.859], [4.755, 4.868, 2.137], [8.706, 9.103, 6.904], [10.456, 6.156, 2.652], [9.955, 2.29, 6.396], [9.662, 9.71, 4.629], [10.927, 0.188, 6.914], [2.823, 1.141, 3.366], [5.754, 3.522, 10.112], [4.919, 10.802, 9.951], [10.931, 8.674, 9.956], [3.923, 10.778, 7.773], [1.312, 6.642, 3.872], [0.77, 1.985, 4.885], [3.802, 1.992, 9.179], [9.794, 1.814, 3.805], [5.551, 0.329, 3.623], [9.352, 9.876, 0.322], [2.18, 5.008, 1.853], [8.731, 0.744, 7.696], [1.979, 11.012, 6.043], [7.047, 9.917, 4.935], [3.582, 5.037, 4.634], [4.31, 7.672, 9.038], [8.391, 8.501, 9.627], [9.493, 6.877, 7.948], [4.399, 10.075, 5.297], [7.34, 11.244, 10.567], [8.146, 2.704, 9.814], [5.397, 9.092, 3.083], [6.836, 7.658, 7.686], [5.515, 1.255, 0.174], [9.944, 0.53, 9.954], [8.937, 4.586, 8.093], [4.983, 6.111, 6.947], [0.547, 10.803, 0.539], [10.639, 4.169, 4.53], [0.535, 1.902, 2.29], [3.517, 3.151, 0.521], [6.457, 1.466, 8.715], [9.646, 1.077, 1.249], [0.815, 9.487, 7.823], [10.768, 8.774, 2.554], [6.012, 5.703, 4.274], [0.797, 8.885, 4.801], [6.058, 6.073, 9.585]], "P": [[6.761, 2.895, 9.128], [1.348, 7.513, 5.116], [5.851, 11.199, 11.068]], "Si": [[10.721, 7.405, 1.679], [9.545, 8.598, 10.766], [4.908, 4.656, 3.732], [3.598, 11.115, 6.247], [5.541, 6.904, 8.254], [8.341, 9.039, 5.314], [10.652, 2.585, 4.974], [1.215, 1.124, 3.562], [11.066, 9.681, 3.846], [1.0, 6.127, 7.634], [0.976, 11.039, 7.341], [10.311, 2.105, 2.275], [0.954, 8.69, 9.215], [2.064, 10.426, 0.078], [3.556, 4.665, 1.063], [9.872, 4.767, 3.198], [8.36, 8.041, 8.07], [7.539, 5.929, 4.748], [5.617, 10.201, 4.216]]}}, "run_times": ["melt and quench on the learned potential PET-MAD-S 1.6 (with VASP's single points, to correct its pressure), 6 runs (99 to 103 atoms): 7,403 to 12,701 s each on 4 vCPUs (AMD EPYC).", "r²SCAN+rVV10 relaxation in VASP, 6 runs (99 to 103 atoms): 540 to 3,228 s each on 16 vCPUs (AMD EPYC, Intel Xeon).", "r²SCAN response to a field in VASP, 4 runs (99 to 103 atoms): 1,166 to 1,750 s each on 16 vCPUs (AMD EPYC, Intel Xeon).", "r²SCAN+rVV10 force constants in VASP, 4 runs (99 to 103 atoms): 924 to 1,581 s each on 16 vCPUs (AMD EPYC, Intel Xeon).", "r²SCAN+rVV10 elastic constants in VASP, 6 runs (99 to 103 atoms): 1,704 to 3,082 s each on 16 vCPUs (AMD EPYC, Intel Xeon).", "HSE06 levels in VASP, 4 runs (99 to 103 atoms): 189 to 218 s each on 16 vCPUs (AMD EPYC, Intel Xeon).", "r²SCAN optical spectrum in VASP, 4 runs (99 to 103 atoms): 627 to 1,058 s each on 16 vCPUs (AMD EPYC).", "r²SCAN response to a field in VASP (again, by damped steps, as the Born charges had missed their sum rule), 2 runs (99 to 103 atoms): 2,619 to 3,050 s each on 16 vCPUs (AMD EPYC)."]}